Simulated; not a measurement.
{"formula": "Li4MnOF5", "space_group": "C2/m", "property": "refractive index and optical absorption", "method": {"name": "r²SCAN+U by independent particles, moved to HSE06's gap, without excitons, local fields, phonons or spin–orbit coupling", "program": "dft", "known_error": "We have no test on magnets, and in our tests on 54 other crystals with direct gaps over 1.2 eV, it missed the refractive index measured below the gap by 3% on average."}, "notes": ["In a magnet one shift for all transitions is crude, and those within an ion's own shell, which colour many such crystals, are missing.", "The onsets share the error of HSE06's gap. In our tests on 44 magnetic insulators of 3d metals, HSE06 missed the measured gap, mostly an edge of absorption, by 0.7 eV on average, and was usually too wide.", "The remaining notes are on the crystal's structure and ground state.", "In our tests on five chlorides and bromides, the gap in r²SCAN with a U was up to 1.5 eV too narrow. We have tested no fluoride, whose gap may be several eV too narrow.", "r²SCAN+U can choose the wrong magnetic order, or give one to a crystal that really has none."], "structure": {"cell": {"a": 9.737, "b": 3.716, "c": 6.208, "beta": 111.38}, "sites": [["Li", "4i", 0.3451, 0, 0.1998], ["Li", "4i", 0.3533, 0, 0.6229], ["Mn", "2a", 0, 0, 0], ["O", "2b", 0, 0.5, 0], ["F", "2d", 0, 0.5, 0.5], ["F", "4i", 0.1519, 0, 0.8721], ["F", "4i", 0.1883, 0, 0.3274]], "relaxed_in": "r²SCAN+U (U = 1.7 eV on Mn)", "starting_structure": "a calculated one from the Materials Project"}, "values": {"refractive_index_at_long_wavelengths": 1.56, "electronic_permittivity": 2.42, "refractive_index_at_589_nm": 1.58, "refractive_index_at_589_nm_by_polarisation": {"at 38° from c": 1.45, "at 17° from a": 1.52, "along b": 1.74}, "birefringence_at_long_wavelengths": 0.259, "birefringence_at_589_nm": 0.291, "abbe_number": 35, "onset_of_direct_absorption_at_1_per_μm_eV": 4.21, "onset_above_band_gap_eV": 0.3, "onset_of_direct_absorption_at_10_per_μm_eV": 5.63, "direct_absorption_at_589_nm_per_μm": 0, "efficiency_of_an_ideal_solar_cell_0.5_μm_thick_by_direct_absorption_percent": 0.0}, "ground_state": {"method": "r²SCAN+U", "program": "dft", "energy_above_hull_meV_per_atom": 74, "magnetic_order": "antiferromagnetic"}, "notes_on_the_results": {"notes": ["Every transition is moved up by 1.70 eV, which makes the least direct gap 4.12 eV, as in HSE06. The band gap in HSE06 is 3.91 eV, and without phonons nothing is absorbed between the two.", "The transition across r²SCAN+U's least direct gap is forbidden or nearly so: its Kane energy 2|p|²/m is under 0.01 eV. The first transition at that point whose mean Kane energy is 1 eV or more lies 1.61 eV higher.", "Some polarisation reaches 1 per μm at 4.17 eV, and each has done so by 5.86 eV. But they don't all reach it at once until 6.39 eV.", "Up to 11 eV, the mean ε₂, smoothed by 0.1 eV, has 5 peaks, of which the lowest in energy and the most prominent are 0.20 at 4.4 eV, 2.6 at 5.9 eV, 3.3 at 6.6 eV and 1.3 at 7.5 eV."]}, "run_times": {"this_property": ["HSE06 single point with band energies (22 atoms, 36 k-points, bands at 6 k-points, spin-polarised): 45 s on 16 vCPUs (Intel Xeon).", "r²SCAN+U single point with independent-particle optics (22 atoms, 175 k-points, 131 bands, k·p interpolation between the k-points, spin-polarised): 1.9 min on 16 vCPUs (Intel Xeon).", "r²SCAN+U single point with independent-particle optics (22 atoms, 175 k-points, 1 k-point for the optics, 39 empty bands, spin-polarised): 52 s on 16 vCPUs (Intel Xeon).", "Together these used 56 vCPU-minutes."]}}